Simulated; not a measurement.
{"formula": "Hf3ZrO8", "space_group": "I-42m", "property": "elastic stiffness", "method": {"name": "r²SCAN, from the stresses under strains of about 1% with the atoms relaxed, at 0 K", "program": "dft", "known_error": "In our tests of r²SCAN on semiconductors and insulators without moments, the bulk modulus was typically 6% from the measured one (167 crystals), and the shear modulus 4%, mostly too high (57)."}, "notes": ["The constants are the independent ones, in Voigt's notation, with x along a and y in the plane of a and b.", "The first three moduli are a polycrystal's, as Hill's means of Reuss's and Voigt's bounds, and they give the sound speeds and the Debye temperature. The hydrostatic bulk modulus is a single crystal's, in the limit of zero pressure. The minimum conductivity is Cahill's estimate of what vibrations alone would carry in the same solid fully disordered, at high temperature, and isn't the crystal's.", "An elastically stable crystal can still have unstable vibrations.", "The values leave out spin–orbit coupling.", "The remaining notes are on the crystal's structure and ground state.", "The gap in r²SCAN is typically 20 to 30% too narrow, by our tests."], "caution": "Some of these results are doubtful; see the notes after them.", "structure": {"cell": {"a": 5.067, "c": 10.419}, "sites": [["Hf", "2a", 0, 0, 0], ["Hf", "4d", 0, 0.5, 0.25], ["Zr", "2b", 0, 0, 0.5], ["O", "8i", 0.2487, 0.2487, 0.0985], ["O", "8i", 0.2498, 0.2498, 0.3478]], "relaxed_in": "r²SCAN", "starting_structure": "an ordered model of a disordered alloy, made by putting other elements into a structure from the Materials Project or the Crystallography Open Database and relaxing it with the learned potential PET-OMat"}, "values": {"bulk_modulus_GPa": 197, "shear_modulus_GPa": 63.0, "young_modulus_GPa": 171, "poisson_ratio": 0.36, "elastically_stable": true, "elastic_constants_GPa": {"C11": 493, "C12": 135, "C13": 67.6, "C33": 309, "C44": 17.9, "C66": 71.5}, "density_g_per_cm3": 9.37, "hydrostatic_bulk_modulus_GPa": 189, "bulk_modulus_bounds_GPa": [189, 204], "shear_modulus_bounds_GPa": [36.2, 89.8], "universal_anisotropy_index": 7.5, "bulk_over_shear_modulus": 3.12, "young_moduli_along_x_y_z_GPa": [448, 448, 294], "linear_compressibilities_along_x_y_z_per_TPa": [1.31, 1.31, 2.67], "longitudinal_sound_speed_km_per_s": 5.47, "transverse_sound_speed_km_per_s": 2.59, "mean_sound_speed_km_per_s": 2.92, "debye_temperature_K": 389, "minimum_lattice_thermal_conductivity_W_per_m_K": 1.2}, "ground_state": {"method": "r²SCAN", "program": "dft", "energy_above_hull_meV_per_atom": 43, "magnetic_order": "none"}, "notes_on_the_results": {"notes": ["The crystal is so anisotropic that its polycrystal's shear modulus, and what follows from that, is only a rough guide."]}, "run_times": {"this_property": ["r²SCAN relaxation in a fixed cell for the elastic constants, 2 runs (12 atoms, 128 k-points, 6 steps): 16 to 18 s each on 16 vCPUs (AMD EPYC).", "r²SCAN relaxation in a fixed cell for the elastic constants, 3 runs (12 atoms, 128 k-points): from 12 s (1 step) to 41 s (6 steps) on 4 vCPUs (AMD EPYC), summing to 87 s.", "Together these used 15 vCPU-minutes."]}}